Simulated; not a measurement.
{"formula": "CuNbO3", "space_group": "C2/m", "property": "point defect", "of": {"defect": "F on O's site", "site": ["O", "4i", 0.3161, 0, 0.9803]}, "method": {"name": "r²SCAN supercell at one k-point, searched from several starting structures in PBEsol, relaxed in VASP, given its energies by single points in our DFT code, corrected for its size, and set against HSE06's band edges", "program": "VASP 6.6.1 for the supercells' structures, with our DFT code for their energies, our DFT code for the band edges and the permittivity, and pydefect 0.10.1 for the correction", "known_error": "Twenty donors' levels were 0.15 eV from measured ones on average, but the seven deeper than 0.1 eV were 0.4 off and the worst 1.4; formation energies were 0.5 eV off for Schottky and Frenkel pairs, nearly all in halides, and a like calculation of neutral oxygen vacancies was 0.8 eV off. All those tests but the oxygen vacancies' had VASP's energies for the supercells, and not our DFT code's. The cells weren't relaxed again in our DFT code, which would usually change the energies only slightly."}, "notes": ["Only the nearest neighbours are listed, so longer bonds may be left out.", "The remaining notes are on the crystal's structure and ground state.", "r²SCAN binds monovalent Cu in oxides too weakly against divalent Cu and the metal, by about 0.1 eV for each Cu atom in our test against measurement. So it makes Cu₂O unstable against CuO and Cu, though the real one is stable.", "r²SCAN puts Cu's and Ag's filled d levels too high, so such a compound's gap is typically 0.8 to 1.5 eV too narrow, and can close."], "caution": "Some of these results are doubtful; see the notes after them.", "structure": {"cell": {"a": 9.545, "b": 8.549, "c": 6.746, "beta": 90.47}, "sites": [["Cu", "4g", 0, 0.1536, 0], ["Cu", "4i", 0.2184, 0, 0.2057], ["Nb", "4h", 0, 0.2015, 0.5], ["Nb", "4i", 0.2519, 0, 0.7297], ["O", "4i", 0.1287, 0, 0.4435], ["O", "4i", 0.3161, 0, 0.9803], ["O", "8j", 0.0956, 0.1636, 0.761], ["O", "8j", 0.131, 0.3381, 0.3913]], "relaxed_in": "r²SCAN", "starting_structure": "a measured one from the Crystallography Open Database"}, "values": {"host_band_gap_eV": 2.21, "stable_charges": [1], "further_charges_may_be_stable": true, "transition_levels": [], "formation_energy_with_fermi_level_at_valence_band_top_eV": {"+1": -0.25}, "formation_energy_with_fermi_level_in_mid_gap_eV": 0.85, "growth_for_these_energies": {"favours_the_defect": "most", "chemical_potentials_from_elements_at_0_K_eV": {"F": -3.05, "O": -1.54}, "in_equilibrium_with": ["the phases into which the crystal would decompose, in its place", "elemental Cu", "solid NbO₂F from our own calculations"]}}, "ground_state": {"method": "r²SCAN", "program": "our DFT code", "energy_above_hull_meV_per_atom": 32, "magnetic_order": "none"}, "notes_on_the_results": {"notes": ["Charges from +1 to −1 were calculated, in a supercell of 80 atoms whose images lie 10.9 Å apart. There, at one mean-value k-point, away from Γ, VASP relaxed ten defect structures with PBEsol, and then, with r²SCAN, the best at each charge that the defect held. A relaxation stops, often at its first step in the second functional, once it is predicted to gain under 4 meV more in the first or 8 meV in the second, and that gain is counted. One that runs out of steps may have up to 50 meV left. The size correction (after Kumagai and Oba) uses a static permittivity of 10 to 26 by axis. Of three sites it is on the one that is lowest at a charge of +1, by 0.06 and 0.21 eV in PBEsol. Its other charges were started only there, and on another site its levels may differ. Of the four sites that O has, only three were calculated.", "Aligned by the mean electrostatic potential, HSE06's valence-band top lies 0.71 eV below r²SCAN's, and its conduction-band bottom 0.26 eV above r²SCAN's, whose gap is 1.24 eV with the supercell's settings. Unless it is said below, a deep level stays put while those edges move, so its depth changes by that edge's shift.", "The formation energies and levels are from single points in our DFT code with r²SCAN, at the same k-point, on the structures that VASP relaxed: the perfect cell's and the defect's at a charge of +1, and also as the trapped electron distorts it. The elements' energies are our DFT code's too, as the chemical potentials are. The structures, the spins, the orbitals that decide which states count and the relaxation that follows a capture are VASP's. So are r²SCAN's own gap and band edges above, and the energy by which the perfect crystal traps a carrier, which therefore compares only roughly with the energies here.", "It isn't known whether the defect can turn negative.", "At a charge of +1, it has 1 Cu at 1.86 Å and 1 Nb at 2.03 Å, where O had 1 Cu at 1.79 Å and 1 Nb at 1.79 Å. At a charge of 0 the defect has the localised electron. 56% of its orbital is on one Nb, with 16% on another Nb nearby. The first Nb's 5 bonds to O, of 1.88 to 2.12 Å, lengthen by between 0.00 and 0.07 Å, and its bond to F, of 2.03 Å, lengthens by 0.03 Å.", "These energies put the crystal 32 meV per atom above its competing phases of other formulas, so it is taken as level with them, which narrows the chemical potentials' range or fixes them.", "The following capture's numbers are only for information, and aren't settled, since the energy of one of its two charges isn't. At a charge of 0 the defect can capture a hole from the valence-band top, which frees 1.90 eV. The atoms then move, by 2.6 amu^½ Å in mass-weighted distance, and give 0.44 eV to phonons, so the emission peaks at 1.47 eV. Of that relaxation, 0.21 eV is the correction for the cell's size, mostly for the ions' polarisation beyond it. The motion and its forces are only those within the cell. By the forces that set off that motion, the phonons' mean energy is 73 meV, and so the Huang–Rhys factor is 6.0. That makes the band 0.42 eV wide at half its height in the cold, and 0.45 eV at 300 K. The two states' parabolas cross 1.2 eV up, which is the classical barrier to capture without light. Any error in HSE06's gap passes into these energies.", "At a charge of −1 the extra electrons spread widely from each of the search's usual starting structures that settled in PBEsol, whose conduction band lies too low. A DX centre isn't ruled out.", "An electron traps itself beside it by 0.37 eV, and in the perfect crystal by perhaps 0.23 eV, both by VASP, so the defect hardly binds it, and the energy and levels at a charge of 0 aren't counted.", "These numbers aren't settled, and are only for information. With the Fermi level at the valence-band top, the formation energy came out at 1.66 eV at a charge of 0. A localised carrier's energy is from an orbital of the distorted cell without it, and moves with its band edge from r²SCAN to HSE06. Counted from the valence-band top, the runs put the level (+1/0) at 1.90 eV.", "F₂ and O₂ are taken as no richer than at 1000 K and 1 bar, and all else is at 0 K. With the Fermi level less than 0.25 eV above the valence-band top its energy is below zero, so it would form until it had pushed the Fermi level back."]}, "run_times": {"this_property": ["Our DFT code, r²SCAN single point, 4 runs: from 9 s (20 atoms, 36 k-points) to 73 s (80 atoms, 1 k-point, charged cell) on 4 vCPUs, summing to 3.5 min.", "Our DFT code, HSE06 single point with band energies (20 atoms, 75 k-points, bands at 5 k-points): 4.6 min on 16 vCPUs (AMD EPYC).", "Our DFT code, r²SCAN single point with band energies, 2 runs (20 atoms, 72 k-points): 12 s (bands at 4 k-points) and 23 s (bands at 14 k-points) on 4 vCPUs.", "Our DFT code, r²SCAN DFPT Γ-point phonons, permittivity and Born charges with their ground state (20 atoms, 96 k-points, further k-points of its own for the field's response): 1.8 min on 16 vCPUs (AMD EPYC).", "pydefect, finite-size charge corrections, 13 runs: 2 to 4 s each on 4 vCPUs, summing to 37 s.", "Its runs, timed or not, include those on the perfect crystal, and any on an element, but not those behind its hull of competing phases."]}}